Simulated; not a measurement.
{"formula": "C6H7NO2", "space_group": "P-1", "property": "orbital make-up of the electronic states", "method": {"name": "r²SCAN+rVV10, with Löwdin's projections of the states", "program": "our DFT code", "known_error": "In our tests on 61 crystals, our DFT code and VASP agreed within 0.05 eV on a centre and 1 point on a share nine times in ten, but another choice of orbitals often changes a share by 10 to 60% of itself, and typically moves a centre by 0.1 eV, or by 0.3 for an early metal's d and 0.7 for a metal's p."}, "notes": ["Our DFT code projects the states on free atoms' orbitals, made orthogonal by Löwdin's method, and our own script averages over energy, so counts and shares are approximate.", "A shell's centre is the mean energy of the middle 80% of its filled states, over all its element's atoms, and its marks are the means around their 10% and 90% points. Its count includes its share of the bonds, so a formally empty shell has one too.", "Energies are from the valence-band top, and states are counted down to −12 eV. A shell may have gaps between its marks, so its centre is a mean and needn't be a level. Weight in a distant band can pull a mark far out, and the centre too.", "The shares of the highest filled and the lowest empty state are means over any states that are degenerate with them. Those within 0.3 eV can differ, since a flatter band nearby can outweigh that state.", "The rest of the states lies in shells that aren't named, such as most elements' outer s, or in no orbital, as between the atoms.", "The remaining notes are on the crystal's structure and ground state.", "In a crystal of molecules, the gap in r²SCAN+rVV10 was typically 35 to 45% narrower than by G₀W₀ in our tests."], "caution": "Some of these results are doubtful; see the notes after them.", "values": {"filled_shells": {"C 2p": {"electrons_per_atom": 2.7, "centre_eV": -4.67, "lower_mark_eV": -9.5, "upper_mark_eV": -0.7}, "H 1s": {"electrons_per_atom": 0.6, "centre_eV": -5.63, "lower_mark_eV": -10.1, "upper_mark_eV": -2.0}, "O 2p": {"electrons_per_atom": 4.8, "centre_eV": -3.24, "lower_mark_eV": -8.2, "upper_mark_eV": -0.5}, "N 2p": {"electrons_per_atom": 3.6, "centre_eV": -3.5, "lower_mark_eV": -9.3, "upper_mark_eV": -0.5}}, "shares_within_0.3_eV_of_the_valence_band_top_percent": {"O 2p": 52, "C 2p": 24, "N 2p": 11, "H 1s": 8, "the rest": 5}, "shares_within_0.3_eV_of_the_conduction_band_bottom_percent": {"C 2p": 66, "N 2p": 25, "H 1s": 3, "O 2p": 1, "the rest": 5}, "shares_of_the_highest_filled_state_percent": {"O 2p": 49, "C 2p": 22, "N 2p": 13, "H 1s": 10, "the rest": 6}, "shares_of_the_lowest_empty_state_percent": {"C 2p": 63, "N 2p": 27, "H 1s": 3, "O 2p": 1, "the rest": 6}}, "structure": {"cell": {"a": 6.229, "b": 6.771, "c": 7.525, "alpha": 84.8, "beta": 69.85, "gamma": 66.7}, "sites": [["C", "2i", 0.0315, 0.2066, 0.1704], ["C", "2i", 0.0675, 0.2247, 0.9781], ["C", "2i", 0.1775, 0.1991, 0.4464], ["C", "2i", 0.2032, 0.226, 0.2391], ["C", "2i", 0.4041, 0.2631, 0.1103], ["C", "2i", 0.428, 0.2753, 0.9202], ["H", "2i", 0.0627, 0.7869, 0.082], ["H", "2i", 0.1285, 0.8208, 0.7335], ["H", "2i", 0.1603, 0.5871, 0.4583], ["H", "2i", 0.2675, 0.0268, 0.4672], ["H", "2i", 0.2879, 0.2892, 0.6295], ["H", "2i", 0.4142, 0.7017, 0.1846], ["H", "2i", 0.4597, 0.719, 0.8413], ["O", "2i", 0.0706, 0.7388, 0.4352], ["O", "2i", 0.2978, 0.3148, 0.4924], ["N", "2i", 0.2627, 0.2565, 0.8544]], "relaxed_in": "r²SCAN+rVV10", "starting_structure": "a measured one from the Crystallography Open Database"}, "ground_state": {"method": "r²SCAN+rVV10", "program": "our DFT code", "energy_above_hull_meV_per_atom": 205, "magnetic_order": "none"}, "notes_on_the_results": {"notes": ["What a shell has below the lowest energy that is counted, as in the 2s bands of N, O and F, is left out, so its count can be short. That limit may run through a band here, so the marks and centres of H 1s may depend on it.", "The remaining notes are on the crystal's structure and ground state.", "Its volume ends 5% smaller than in the measured structure from which it began. The calculation leaves out thermal and zero-point expansion.", "Another structure of this formula, a measured one (COD 2238639) in space group P2_1/c, made of separate C₆H₇O₂N molecules whose atoms are bonded differently, lies 73 meV per atom below the crystal."]}, "run_times": {"this_property": ["Our DFT code, r²SCAN+rVV10 single point with density of states (32 atoms, 80 k-points, 792-point k-mesh for the density of states): 63 s on 16 vCPUs (Intel Xeon)."]}}